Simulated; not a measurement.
{"formula": "Ni2Pd3Cu", "space_group": "P4/mmm", "property": "optical response and colour of a metal", "method": {"name": "r²SCAN", "program": "dft", "known_error": "In our tests on 21 metals, its reflectance near 633 nm missed the measured one by 4 percentage points in the median, but by 19 to 28 in copper, TiN and AuAl₂, and in an earlier test by 38 in VN."}, "notes": ["The spectrum is that of independent particles, without local fields or spin–orbit coupling. The free electrons' damping isn't calculated, but taken as 0.1 eV. The transitions between bands are smeared by 0.1 eV, and their lifetimes, which would smooth peaks and dips, are left out.", "A reflectance is a flat surface's at normal incidence, and the colour is that of its mirror reflection in daylight. They and ε are means over polarisations. The film is free-standing and has that mean ε, and the sunlight is AM1.5G. The sphere is far smaller than the wavelength, and a value for a range is a mean over photon energy.", "These are the figures of the magnetic order that is given, and can change much with that order. The plasma energy and colour can be far off if the moments are false.", "The lowest plasmon is taken as the first energy at which ε₁ rises through zero with an ε₂ under 2, or under 5 if that zero is sharp.", "The remaining notes are on the crystal's structure and ground state.", "r²SCAN can give a metal moments that are too large, or that the real one lacks, and can choose the wrong order."], "caution": "The crystal's structure or ground state is in some doubt; see the notes after the results.", "structure": {"cell": {"a": 2.723, "c": 10.551}, "sites": [["Ni", "2g", 0, 0, 0.1666], ["Pd", "1c", 0.5, 0.5, 0], ["Pd", "2h", 0.5, 0.5, 0.3304], ["Cu", "1b", 0, 0, 0.5]], "relaxed_in": "r²SCAN", "starting_structure": "a calculated one from the Alexandria database"}, "values": {"unscreened_plasma_energy_of_free_electrons_eV": 6.09, "least_unscreened_plasma_energy_over_polarisations_eV": 5.77, "polarisation_of_plasmon_and_onset": "none, as they are those of the mean ε", "lowest_plasmon_eV": null, "interband_onset_eV": null, "reflectance_percent": {"450 nm": 61, "550 nm": 66, "633 nm": 70, "650 nm": 70}, "permittivity_at_633_nm": {"ε1": -14, "ε2": 19}, "interband_ε2": {"0.5 eV": 83, "0.75 eV": 42, "1 eV": 37, "1.25 eV": 32, "1.5 eV": 28, "2 eV": 18, "3 eV": 11, "5 eV": 5.0}, "plasmonic_quality_−ε1/ε2_at_633_nm": 0.75, "colour_CIELAB": {"L*": 85, "a*": 1, "b*": 5, "C*": 5}, "sunlight_absorbed_by_an_opaque_piece_percent": 28, "daylight_through_a_10_nm_film_percent": 24, "width_of_hyperbolic_range_eV": 0.0, "absorption_of_a_small_sphere_in_water_um2_per_um3": {"400 to 700 nm": 17, "700 to 1350 nm": 3.5}, "mean_interband_ε2_from_800_to_2500_nm": 40}, "ground_state": {"method": "r²SCAN", "program": "dft", "energy_above_hull_meV_per_atom": 43, "magnetic_order": "ferromagnetic", "kind_of_order_is_decided_in_this_method": false}, "notes_on_the_results": {"notes": ["The free electrons' plasma energy is 6.09 eV (6.2 across c and 5.8 along c). The mean ε₁ first rises through zero at 7.73 eV, but with an ε₂ of 2.3 that is too damped to count as a plasmon. With such a loss a zero counts only if its width is under a fifth of its energy, and this one's width is 5.45 eV. The mean ε has no plasmon up to 24 eV.", "The mean ε₂ of the transitions between bands is already over 1 at 0.3 eV, the lowest energy that is looked at, so no onset is given.", "At 633 nm, depending on the polarisation, it reflects 71% across c and 68% along c, a contrast of 3 points.", "The absorption of a small sphere of it in water has no strong, clear peak between 0.5 and 5 eV, but rises to 97 μm² per μm³ by 5 eV. The sphere's plasmon needs ε₁ near −3.5 and a small ε₂.", "From 7.57 eV to 7.90 eV, ε₁ is negative for one polarisation and positive for another. But to count as hyperbolic it has to be larger in size than ε₂ in both, and no such range is 0.05 eV wide. Within that stretch it comes nearest at 7.68 eV, where ε is −0.14 + 2.4i across c and 0.14 + 2.2i along c.", "The remaining notes are on the crystal's structure and ground state.", "The magnetic order is undecided, since the lowest states are too close to rank with confidence."]}, "run_times": {"this_property": ["r²SCAN single point with independent-particle optics (6 atoms, 1,296 k-points, 324-point k-mesh for the optics, 110 bands, k·p interpolation between the k-points, spin-polarised): 2.7 min on 4 vCPUs (AMD EPYC)."]}}